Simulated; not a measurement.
{"formula": "CaHf2Pd3", "space_group": "P4/mmm", "property": "relaxed structure and formation energy", "method": {"name": "r²SCAN", "program": "dft", "known_error": "On alloys and other crystals with few anions or none in our tests, it missed measured formation enthalpies by 0.05 eV per atom and volumes by 1.5% on average. Its competing phases and elements may have used any of our builds. Put on one zero, their energies agreed within 0.13 meV per atom in nine of ten, but about one magnetic run in fifty ended in another state."}, "notes": ["A learned potential took the relaxation's first steps, and DFT finished it. No distortion of lower symmetry was looked for, except any that an order of spins or orbitals brings, so the crystal may be unstable against one.", "The values with spin–orbit coupling rest on a further run, with no atom moved. All the others leave it out.", "The hull is built from a list of measured and predicted phases of these elements, in the same method. Most of those were relaxed by a learned potential and then loosely by DFT, which in a few left the potential's cell as it was.", "In our tests the cohesive energies of 22 transition metals missed by 0.4 eV per atom on average, and a compound carries its elements' errors in proportion.", "The states at the Fermi level are averaged over about 0.1 eV.", "A label such as Pd1 counts that element's sites, in the structure's order.", "The formation energy is relative to fcc Ca, hcp Hf and fcc Pd (ferromagnetic in r²SCAN, unlike the real metal; the moments lower that metal by about 10 meV per Pd atom).", "Our list of phases has no other structure of this formula, so none was compared."], "structure": {"cell": {"a": 3.369, "c": 10.428}, "sites": [["Ca", "1a", 0, 0, 0], ["Hf", "2g", 0, 0, 0.3405], ["Pd", "1d", 0.5, 0.5, 0.5], ["Pd", "2h", 0.5, 0.5, 0.2115]], "relaxed_in": "r²SCAN", "before_relaxation": {"source": "a calculated one from the Alexandria database", "space_group": "P4/mmm", "cell": {"a": 3.392, "c": 10.43}, "sites": [["Ca", "1a", 0, 0, 0], ["Hf", "2g", 0, 0, 0.3414], ["Pd", "1d", 0.5, 0.5, 0.5], ["Pd", "2h", 0.5, 0.5, 0.2105]]}}, "values": {"formation_energy_eV_per_atom": -0.681, "energy_above_hull_meV_per_atom": 18, "cohesive_energy_eV_per_atom": 5.2, "band_gap_eV": 0.0, "states_at_fermi_level_per_eV_per_atom": 0.62, "unenhanced_sommerfeld_coefficient_mJ_per_K2_per_mol_of_atoms": 1.45, "density_g_per_cm3": 10.05, "volume_Å3_per_atom": 19.73, "magnetic_order": "none", "formation_energy_with_spin_orbit_eV_per_atom": -0.681, "band_gap_with_spin_orbit_eV": 0.0, "states_at_fermi_level_with_spin_orbit_per_eV_per_atom": 0.63, "dimensions_of_bonding": 3, "is_polar": false, "nearest_neighbours_Å": {"Hf–Pd": 2.74, "Ca–Pd": 3.25}, "neighbours": {"Ca": "8 Pd at 3.25 Å, 4 Ca at 3.37 Å and 2 Hf at 3.55 Å", "Hf": "8 Pd (4 at 2.74 and 4 at 2.91 Å), 5 Hf (1 at 3.33 and 4 at 3.37 Å) and 1 Ca at 3.55 Å", "Pd1": "8 Hf at 2.91 Å and 6 Pd (2 at 3.01 and 4 at 3.37 Å)", "Pd2": "4 Hf at 2.74 Å, 5 Pd (1 at 3.01 and 4 at 3.37 Å) and 4 Ca at 3.25 Å"}, "lowest_mixture_of_other_formulas": [{"formula": "CaHfPd2", "space_group": "P4/mmm", "share_of_atoms": 0.667, "formation_energy_eV_per_atom": -0.707, "structure_is_from": "OQMD"}, {"formula": "HfPd", "space_group": "Cmcm", "share_of_atoms": 0.333, "formation_energy_eV_per_atom": -0.684, "structure_is_from": "the Materials Project"}], "energy_above_that_mixture_meV_per_atom": 18}, "notes_on_the_results": {"notes": ["No lower state came from starting with parallel or opposed spins."]}, "run_times": {"relaxation_and_ground_state": ["The learned potential PET-MAD, first guess at the structure, which DFT may not use (6 atoms): 11 s on 4 vCPUs (Intel Xeon).", "r²SCAN single point, 11 runs: from 8 s (6 atoms, 256 k-points, light settings) to 30 s (12 atoms, 128 k-points, spin-polarised, light settings) on 4 vCPUs (AMD EPYC), summing to 3.1 min.", "r²SCAN relaxation (6 atoms, 324 k-points, 4 steps): 14 s on 4 vCPUs (AMD EPYC).", "r²SCAN relaxation (6 atoms, 726 k-points, 4 steps): 9 s on 16 vCPUs (AMD EPYC).", "r²SCAN single point with band energies (6 atoms, 384 k-points, bands at 196 k-points): 9 s on 4 vCPUs (AMD EPYC).", "r²SCAN single point with density of states (6 atoms, 144 k-points, 1,152-point k-mesh for the density of states): 17 s on 4 vCPUs (AMD EPYC).", "r²SCAN+SOC single point with density of states (6 atoms, 144 k-points, 1,152-point k-mesh for the density of states): 18 s on 16 vCPUs (AMD EPYC).", "Together these used 23 vCPU-minutes."]}}